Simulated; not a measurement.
{"material": "amorphous B₀.₅Si₀.₅O₀.₇N₀.₇ on GaN", "family": "amorphous insulators on GaN and silicon carbide", "design": {"channel": "GaN", "host": "Si", "guest": "B", "share": 0.5, "nitrogen": 0.5}, "what": "one cell of amorphous B₀.₅Si₀.₅O₀.₇N₀.₇", "formula": "B28N40O38Si28", "method": "Quenched from the melt with the learned potential PET-MAD, which also gave the vibrations, and relaxed with its cell in r²SCAN (our DFT code). The gap with vibrations is from one snapshot, so its difference from the gap at rest is noisy. A gap is at Γ. It passes over one filled level for every 20 anions, and up to as many empty ones that are spread over fewer than ten atoms. The optical permittivity is from r²SCAN in VASP.", "check_against_measurements": {"summary": "Barriers for holes were compared with 18 photoemission values from three groups, mostly of simple oxides on GaN. A change of insulator within one group's values was 0.63 eV off, against 1.03 eV for predicting no change, but among the metal oxides alone it was hardly better than predicting no change. Barriers for electrons failed the same check (1.6 eV off, no better than no change), and oxynitrides, the interface's own dipole and the other properties are unchecked.", "properties": {"barrier for holes": {"bar": "missed, with an error in a change of 0.63 eV, where 0.5 was allowed and predicting no change gives 1.03", "least_change_taken_as_resolved": "0.65 eV"}}, "failed": {"barrier for electrons": "an error in a change of 1.63 eV, against a bar of 0.50 and 1.60 for predicting no change"}}, "known_limit": "Against 12 measured cases on GaN and SiC, ten of this method's conduction edges were within about 0.8 eV, as often high as low. MgO's was about 3 eV too low, and that of an oxide of Al and Ti 1.5 eV too high. So a change in the barrier for electrons between insulators was no better than predicting none.", "caveats": ["By our own rule, a cell is partly crystallised if its cations' strongest Bragg peak is over half a perfect crystal's. Glassy ones have 0.15 to 0.4 of it, and some lie between.", "The hybrid's gaps of these glasses can miss those of real films by about 2 eV either way. Silica's is 9.9 eV against a measured 8.9 (Afanas'ev and Stesmans, 2000), and MgO's barriers on GaN are 2.3 eV for holes and 0.1 for electrons, against a measured 1.2 and 2.8 (Supardan and colleagues, 2019)."], "quench_ps": 13.8, "partly_crystallised": false, "density_g_cm3": 2.182, "optical_permittivity_zz": 2.856, "gap_ev": {"r2scan": 3.978, "hse06": 4.885, "dielectric_dependent_pbe0": 6.579, "dielectric_dependent_pbe0_with_vibrations": 6.435}, "cations": {"B": {"anions_around": 2.786, "median_bond_angstrom": 1.42}, "Si": {"anions_around": 3.964, "median_bond_angstrom": 1.668}}, "largest_force_left_ev_angstrom": 0.052, "structure_from_learned_potential": {"lattice_angstrom": [[11.979, 0.0, 0.0], [0.0, 11.979, 0.0], [0.0, 0.0, 11.979]], "sites_fractional": [["N", 0.9353, 0.0121, 0.3332], ["N", 0.8298, 0.9335, 0.8017], ["N", 0.2411, 0.9784, 0.6588], ["Si", 0.8373, 0.1138, 0.3753], ["O", 0.5238, 0.0866, 0.6322], ["B", 0.609, 0.3848, 0.5241], ["B", 0.5876, 0.4287, 0.2], ["O", 0.7524, 0.7283, 0.7946], ["O", 0.2125, 0.3442, 0.7991], ["O", 0.2325, 0.5118, 0.6467], ["O", 0.8712, 0.1458, 0.8816], ["B", 0.9123, 0.914, 0.0879], ["B", 0.077, 0.3377, 0.4577], ["N", 0.8999, 0.6027, 0.9434], ["B", 0.1356, 0.8003, 0.2813], ["B", 0.348, 0.9089, 0.6081], ["O", 0.8766, 0.1834, 0.4847], ["B", 0.4583, 0.7025, 0.0983], ["N", 0.5277, 0.6779, 0.9997], ["Si", 0.4556, 0.4822, 0.3953], ["B", 0.6995, 0.2356, 0.2442], ["O", 0.3892, 0.0882, 0.9875], ["N", 0.2412, 0.4762, 0.2529], ["O", 0.6223, 0.0442, 0.0314], ["N", 0.4818, 0.7836, 0.1759], ["B", 0.8062, 0.8294, 0.4882], ["N", 0.0603, 0.3992, 0.5527], ["N", 0.5177, 0.0827, 0.4026], ["Si", 0.5962, 0.3408, 0.8982], ["O", 0.7024, 0.406, 0.5821], ["O", 0.2001, 0.7365, 0.7449], ["N", 0.3579, 0.6234, 0.1087], ["B", 0.6064, 0.0323, 0.6901], ["Si", 0.0804, 0.6192, 0.1659], ["Si", 0.9817, 0.7001, 0.0126], ["O", 0.5275, 0.8195, 0.8559], ["O", 0.0548, 0.4892, 0.1964], ["N", 0.8024, 0.8455, 0.3737], ["Si", 0.1172, 0.5336, 0.5767], ["Si", 0.5875, 0.5517, 0.9949], ["Si", 0.2642, 0.6325, 0.992], ["Si", 0.9494, 0.8903, 0.8657], ["Si", 0.2963, 0.8085, 0.8043], ["N", 0.5249, 0.2235, 0.8516], ["O", 0.6946, 0.5576, 0.9133], ["B", 0.623, 0.0916, 0.122], ["Si", 0.2228, 0.5876, 0.3521], ["N", 0.8781, 0.2915, 0.6586], ["O", 0.3724, 0.5957, 0.3452], ["N", 0.3993, 0.8496, 0.7074], ["N", 0.8317, 0.4294, 0.0684], ["N", 0.1259, 0.6501, 0.0316], ["B", 0.1021, 0.2847, 0.0622], ["O", 0.6712, 0.321, 0.0079], ["Si", 0.0705, 0.7417, 0.6947], ["N", 0.2663, 0.9426, 0.8612], ["B", 0.1434, 0.418, 0.21], ["B", 0.0471, 0.0142, 0.2977], ["Si", 0.9693, 0.0984, 0.9633], ["O", 0.8037, 0.2167, 0.2901], ["O", 0.4693, 0.6396, 0.8065], ["O", 0.3327, 0.0172, 0.2955], ["Si", 0.4216, 0.5146, 0.8327], ["N", 0.6256, 0.1391, 0.2264], ["N", 0.1288, 0.2991, 0.178], ["O", 0.3684, 0.4398, 0.4873], ["B", 0.6092, 0.0575, 0.3278], ["O", 0.3587, 0.138, 0.502], ["N", 0.1604, 0.6927, 0.2644], ["O", 0.9177, 0.0281, 0.069], ["B", 0.8738, 0.185, 0.5973], ["B", 0.8765, 0.9079, 0.2986], ["N", 0.0708, 0.8475, 0.6015], ["N", 0.2985, 0.1394, 0.7885], ["B", 0.1117, 0.2245, 0.2718], ["Si", 0.2436, 0.386, 0.9205], ["N", 0.4782, 0.4454, 0.2573], ["Si", 0.33, 0.4259, 0.6167], ["N", 0.1475, 0.5943, 0.4598], ["Si", 0.8169, 0.0737, 0.7773], ["O", 0.8805, 0.089, 0.6568], ["Si", 0.301, 0.9913, 0.9849], ["O", 0.0546, 0.1921, 0.0107], ["B", 0.8691, 0.5111, 0.0108], ["B", 0.9583, 0.5231, 0.7243], ["B", 0.629, 0.2106, 0.7831], ["N", 0.6811, 0.1084, 0.7487], ["O", 0.4225, 0.4482, 0.714], ["O", 0.8808, 0.8748, 0.1903], ["N", 0.1201, 0.91, 0.2813], ["Si", 0.4945, 0.1596, 0.5187], ["O", 0.0008, 0.7795, 0.8073], ["O", 0.0289, 0.003, 0.8836], ["N", 0.0256, 0.6074, 0.6651], ["N", 0.6136, 0.911, 0.7022], ["B", 0.2673, 0.0244, 0.7684], ["Si", 0.2253, 0.2397, 0.7164], ["O", 0.3377, 0.2929, 0.9585], ["B", 0.7333, 0.3697, 0.0924], ["Si", 0.3948, 0.1886, 0.8904], ["O", 0.3112, 0.745, 0.9268], ["B", 0.5451, 0.8516, 0.2312], ["O", 0.9596, 0.6746, 0.1468], ["N", 0.7202, 0.0385, 0.3897], ["Si", 0.2194, 0.0057, 0.2306], ["N", 0.7943, 0.8176, 0.593], ["Si", 0.7741, 0.3841, 0.6958], ["N", 0.9407, 0.8366, 0.999], ["O", 0.5745, 0.4736, 0.4566], ["N", 0.3702, 0.9086, 0.4974], ["O", 0.6079, 0.5134, 0.1217], ["O", 0.0169, 0.4296, 0.7602], ["N", 0.6073, 0.9227, 0.2914], ["N", 0.0928, 0.2727, 0.3757], ["N", 0.2947, 0.5187, 0.907], ["N", 0.8351, 0.5129, 0.7386], ["B", 0.7074, 0.9254, 0.3562], ["B", 0.5121, 0.8592, 0.747], ["B", 0.1499, 0.9186, 0.6253], ["N", 0.5137, 0.4526, 0.922], ["Si", 0.7936, 0.608, 0.838], ["Si", 0.7461, 0.8449, 0.7203], ["N", 0.1184, 0.1023, 0.2568], ["O", 0.5501, 0.285, 0.5262], ["O", 0.2938, 0.2963, 0.6164], ["O", 0.2411, 0.966, 0.0989], ["N", 0.6812, 0.3214, 0.7848], ["N", 0.6758, 0.349, 0.2039], ["O", 0.1346, 0.3759, 0.9985], ["O", 0.0937, 0.2178, 0.6869], ["B", 0.5064, 0.7144, 0.8877], ["Si", 0.3679, 0.5278, 0.2114], ["Si", 0.3877, 0.0239, 0.4234], ["Si", 0.0136, 0.3284, 0.6702]]}, "structure_after_r2scan": {"lattice_angstrom": [[11.985, -0.057, -0.04], [-0.057, 11.881, -0.096], [-0.04, -0.096, 12.063]], "sites_fractional": [["N", 0.9387, 0.0181, 0.3298], ["N", 0.8272, 0.9319, 0.802], ["N", 0.2406, 0.9734, 0.6574], ["Si", 0.8414, 0.1185, 0.3764], ["O", 0.519, 0.084, 0.6369], ["B", 0.6074, 0.3826, 0.5282], ["B", 0.5899, 0.4317, 0.1994], ["O", 0.7504, 0.7253, 0.7918], ["O", 0.2119, 0.3439, 0.796], ["O", 0.232, 0.5117, 0.6445], ["O", 0.8706, 0.147, 0.8799], ["B", 0.912, 0.9164, 0.0867], ["B", 0.076, 0.3378, 0.4533], ["N", 0.9003, 0.603, 0.9449], ["B", 0.1379, 0.8004, 0.2847], ["B", 0.347, 0.903, 0.6084], ["O", 0.885, 0.184, 0.4873], ["B", 0.4599, 0.7041, 0.0981], ["N", 0.5277, 0.6804, 0.9995], ["Si", 0.4576, 0.4828, 0.3964], ["B", 0.7008, 0.2401, 0.2481], ["O", 0.3802, 0.0933, 0.9862], ["N", 0.2449, 0.4764, 0.2536], ["O", 0.5949, 0.0487, 0.044], ["N", 0.4818, 0.7842, 0.1788], ["B", 0.8105, 0.8324, 0.4882], ["N", 0.0584, 0.396, 0.5505], ["N", 0.5195, 0.0767, 0.4091], ["Si", 0.595, 0.3404, 0.8989], ["O", 0.7017, 0.4024, 0.586], ["O", 0.196, 0.7353, 0.7466], ["N", 0.3594, 0.6231, 0.1081], ["B", 0.6037, 0.0287, 0.6906], ["Si", 0.0839, 0.6213, 0.1661], ["Si", 0.9831, 0.7008, 0.0152], ["O", 0.5251, 0.8244, 0.8577], ["O", 0.0592, 0.4906, 0.1944], ["N", 0.8089, 0.849, 0.3743], ["Si", 0.1163, 0.5318, 0.5748], ["Si", 0.5877, 0.5534, 0.9951], ["Si", 0.266, 0.6339, 0.992], ["Si", 0.9467, 0.8888, 0.8652], ["Si", 0.294, 0.8079, 0.8049], ["N", 0.5229, 0.2219, 0.8504], ["O", 0.695, 0.559, 0.9149], ["B", 0.6058, 0.098, 0.1335], ["Si", 0.2253, 0.5872, 0.3539], ["N", 0.8777, 0.289, 0.6612], ["O", 0.3745, 0.5981, 0.3489], ["N", 0.3971, 0.8462, 0.7076], ["N", 0.834, 0.4258, 0.0649], ["N", 0.1281, 0.6526, 0.0328], ["B", 0.1049, 0.2859, 0.0586], ["O", 0.6683, 0.3202, 0.009], ["Si", 0.0677, 0.7413, 0.6931], ["N", 0.2636, 0.9427, 0.8591], ["B", 0.1473, 0.4189, 0.208], ["B", 0.0503, 0.0184, 0.2953], ["Si", 0.9681, 0.0997, 0.9609], ["O", 0.8049, 0.2222, 0.2947], ["O", 0.4712, 0.6408, 0.8073], ["O", 0.335, 0.0095, 0.2973], ["Si", 0.4223, 0.5153, 0.8321], ["N", 0.6234, 0.1445, 0.2371], ["N", 0.1336, 0.2999, 0.1728], ["O", 0.3697, 0.4418, 0.4873], ["B", 0.6118, 0.0584, 0.3342], ["O", 0.3574, 0.1322, 0.5022], ["N", 0.1647, 0.6927, 0.267], ["O", 0.9154, 0.0305, 0.0657], ["B", 0.8738, 0.1823, 0.5987], ["B", 0.8802, 0.9116, 0.2972], ["N", 0.0675, 0.844, 0.5988], ["N", 0.2968, 0.1391, 0.785], ["B", 0.117, 0.2266, 0.2661], ["Si", 0.2427, 0.3878, 0.9169], ["N", 0.4823, 0.4501, 0.2587], ["Si", 0.3299, 0.4263, 0.6147], ["N", 0.1469, 0.5911, 0.4586], ["Si", 0.8149, 0.0724, 0.7766], ["O", 0.8761, 0.0854, 0.6557], ["Si", 0.2988, 0.9897, 0.9839], ["O", 0.0565, 0.1924, 0.0071], ["B", 0.8704, 0.509, 0.0091], ["B", 0.9588, 0.5221, 0.7234], ["B", 0.6273, 0.2084, 0.7833], ["N", 0.6791, 0.1057, 0.7492], ["O", 0.4219, 0.4484, 0.713], ["O", 0.8795, 0.8785, 0.1887], ["N", 0.1196, 0.9102, 0.2797], ["Si", 0.4923, 0.1554, 0.5234], ["O", 0.9962, 0.7785, 0.8039], ["O", 0.027, 0.0024, 0.8826], ["N", 0.0243, 0.6055, 0.6623], ["N", 0.6113, 0.9066, 0.7009], ["B", 0.2654, 0.0231, 0.7664], ["Si", 0.2247, 0.2387, 0.7123], ["O", 0.3374, 0.297, 0.9546], ["B", 0.7345, 0.3692, 0.0915], ["Si", 0.3918, 0.1896, 0.8884], ["O", 0.3121, 0.7473, 0.9273], ["B", 0.5493, 0.8517, 0.2322], ["O", 0.9633, 0.6776, 0.1486], ["N", 0.7245, 0.0418, 0.3937], ["Si", 0.2223, 0.0035, 0.2297], ["N", 0.7933, 0.8165, 0.5914], ["Si", 0.7742, 0.3814, 0.6989], ["N", 0.9416, 0.8371, 0.9987], ["O", 0.5751, 0.4707, 0.4601], ["N", 0.369, 0.9012, 0.4983], ["O", 0.6072, 0.5163, 0.1211], ["O", 0.0188, 0.4292, 0.7573], ["N", 0.6137, 0.9236, 0.2926], ["N", 0.0949, 0.277, 0.368], ["N", 0.2948, 0.5211, 0.9039], ["N", 0.8365, 0.511, 0.7416], ["B", 0.713, 0.9281, 0.3576], ["B", 0.51, 0.8571, 0.7474], ["B", 0.1477, 0.9156, 0.6224], ["N", 0.5133, 0.4531, 0.9209], ["Si", 0.7937, 0.6076, 0.8396], ["Si", 0.7442, 0.842, 0.7182], ["N", 0.1243, 0.1035, 0.2536], ["O", 0.5467, 0.2828, 0.5311], ["O", 0.2926, 0.2957, 0.6133], ["O", 0.2451, 0.9625, 0.0994], ["N", 0.6804, 0.32, 0.7866], ["N", 0.6779, 0.352, 0.2029], ["O", 0.1353, 0.3781, 0.9956], ["O", 0.0931, 0.2152, 0.6821], ["B", 0.5066, 0.718, 0.8892], ["Si", 0.3706, 0.531, 0.213], ["Si", 0.3885, 0.0162, 0.4255], ["Si", 0.0138, 0.3266, 0.6676]]}, "run_times": ["r²SCAN and HSE06 on the channel's crystal in our DFT code (4 atoms): 11 s on 16 vCPUs (Intel Xeon).", "melt, quench and vibrations of the glass with PET-MAD, 6 runs (134 atoms): 2,692 to 3,942 s each on 4 vCPUs (AMD EPYC).", "r²SCAN relaxation of the glass in our DFT code, 6 runs (134 atoms): 124 to 502 s each on 16 vCPUs (AMD EPYC, Intel Xeon).", "levels of the glass in our DFT code, once with HSE06 and twice with dielectric-dependent PBE0, 6 runs (134 atoms): 276 to 557 s each on 16 vCPUs (AMD EPYC, Intel Xeon).", "melt and quench of the insulator on the channel with PET-MAD, 10 runs (319 atoms): 770 to 2,719 s each on 16 vCPUs (AMD EPYC, Intel Xeon).", "r²SCAN relaxation of the stack in our DFT code, 10 runs (409 atoms): 427 to 879 s each on 16 vCPUs (Intel Xeon)."]}